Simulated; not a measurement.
{"formula": "Y3Rh3Ga8", "space_group": "Immm", "property": "electric field gradients and quadrupole couplings", "method": {"name": "r²SCAN", "program": "dft", "known_error": "In our tests on 74 crystals, 83 quadrupole couplings of various elements lay typically 10% from the measured ones, and within 25% four times in five, though small ones can be far off."}, "notes": ["The gradients are for atoms at rest. Vzz is the tensor's principal value of largest size. A coupling is the size of eQVzz/h, for the isotope's tabulated quadrupole moment Q (Stone, IAEA, INDC(NDS)-0833, 2021). A site's number counts its element's sites in the structure's order."], "caution": "Some of these results are doubtful; see the notes after them.", "values": {"sites": {"Y1": {"Vzz_1e21_V_per_m2": -2.48, "asymmetry": 0.68}, "Y2": {"Vzz_1e21_V_per_m2": 4.03, "asymmetry": 0.87}, "Rh1": {"Vzz_1e21_V_per_m2": -4.74, "asymmetry": 0.07}, "Rh2": {"Vzz_1e21_V_per_m2": -1.99, "asymmetry": 0.48}, "Ga1": {"Vzz_1e21_V_per_m2": -3.02, "asymmetry": 0.81, "Vzz_axis": "along a", "isotope": "69Ga", "quadrupole_coupling_size_MHz": 12.5, "highest_NQR_line_MHz": 6.89}, "Ga2": {"Vzz_1e21_V_per_m2": -6.0, "asymmetry": 0.59, "Vzz_axis": "towards a neighbouring Rh", "isotope": "69Ga", "quadrupole_coupling_size_MHz": 24.8, "highest_NQR_line_MHz": 13.1}}}, "structure": {"cell": {"a": 4.171, "b": 9.724, "c": 12.303}, "sites": [["Y", "2a", 0, 0, 0], ["Y", "4i", 0, 0, 0.3285], ["Rh", "2d", 0.5, 0, 0.5], ["Rh", "4h", 0, 0.2236, 0.5], ["Ga", "8l", 0, 0.2832, 0.122], ["Ga", "8l", 0, 0.3688, 0.3297]], "relaxed_in": "r²SCAN", "starting_structure": "a calculated one from the Materials Project"}, "ground_state": {"method": "r²SCAN", "program": "dft", "energy_above_hull_meV_per_atom": 43, "magnetic_order": "none"}, "notes_on_the_results": {"notes": ["By Löwdin's projections, Ga1's p orbital along the axis of Vzz holds 0.78 electrons, and the two across it 0.75 each on average; Ga2's p orbital along the axis of Vzz holds 0.82 electrons, and the two across it 0.73 each on average. These counts move charge from anions to cations, so they compare only between sites with like neighbours, and to about 0.03 electron. In our tests an imbalance of under 0.2 electron followed the gradient poorly.", "At Y1, Y2, Rh1 and Rh2, a coarser mesh of k-points may change the gradient by up to a quarter, or by 0.04 × 10²¹ V/m² where it is small.", "Where the asymmetry is near 1, Vzz's sign and axis say little."]}, "run_times": {"this_property": ["r²SCAN single point with electric field gradients, 2 runs (14 atoms): 10 s (375 k-points) and 22 s (768 k-points) on 16 vCPUs (AMD EPYC).", "r²SCAN single point (14 atoms, 375 k-points): 15 s on 16 vCPUs (AMD EPYC).", "Together these used 13 vCPU-minutes."]}}